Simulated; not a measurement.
{"series": "dissociative adsorption, as the crystal changes (reaction: Zn(C₂H₅)₂(g) → ZnC₂H₅* + C₂H₅*; face: (110); cover of the other sites: none; site: two bonded surface atoms)", "what_changes": "the crystal", "about": "These values are gathered from the members' own records, and the series may have further members that aren't given here. A pair of members is compared in the methods that have both. The methods disagree on it if two put it in opposite orders, each by more than any stated margin, and it's otherwise too close to tell if one is within that margin. Signs are counted likewise. A percentage is null where the mean size is within the margin. Agreement between methods doesn't show that they're right.", "quantities": [{"quantity": "the adsorption energy, in eV", "methods_and_checks": ["Plane-wave PAW DFT on slabs in VASP 6.6.1, with no zero-point terms. A learned potential proposed the structures, r²SCAN+rVV10 converged them, and any other method is a single point on those. This sort of step missed our check against measurements. Against 3 measured activation energies of hydrides' and HCl's sticking on Si(001) and Ge(001), with zero-point terms added and the lowest of our mechanisms for each, r²SCAN+rVV10 was off by 0.33 eV on average (98% of their mean size), and too low in each. On the same structures the error was 0.26 eV (77%) in HSE06-D3(BJ), 0.21 eV (62%) in rev-vdW-DF2, 0.19 eV (57%) in RPBE. An apparent activation energy of sticking is only a rough measure of the saddle's energy from the gas. These checks, and any counts of repeated searches, are from calculations in our DFT code, another code. On our DFT code's structures for 81 cases, VASP's barriers and energies differed from that code's by a mean 0.016 eV in r²SCAN+rVV10 (1.4% of their mean size), by 0.009 eV or less in HSE06-D3(BJ) and RPBE (under 1%), and by 0.031 eV in rev-vdW-DF2 (3%). In the 38 quickest of 64 cases that were repeated whole, r²SCAN+rVV10's values differed by a median 0.013 eV (1%). But three of those searches ended with another path or site, and had values up to fourfold, or 1.5 eV, apart. RPBE has no dispersion term, so can put a state that dispersion binds, as it does a large adsorbed molecule, far too high. The methods' agreement is therefore also counted without it."], "members": [{"member": "AlAs, at two bonded surface atoms (bare Al and bare As)", "note": "In its lowest product a fragment is also bonded to a further atom of the surface, and other members may have missed such a form.", "r²SCAN+rVV10": -1.4, "HSE06-D3(BJ)": -1.55, "rev-vdW-DF2": -1.01, "RPBE": 0.28}, {"member": "GaP, at two bonded surface atoms (bare Ga and bare P)", "r²SCAN+rVV10": -1.13, "HSE06-D3(BJ)": -1.24, "rev-vdW-DF2": -0.87, "RPBE": 0.3}, {"member": "InP, at two bonded surface atoms (bare In and bare P)", "note": "Its own record lists a doubt.", "r²SCAN+rVV10": -1.05, "HSE06-D3(BJ)": -1.16, "rev-vdW-DF2": -0.8, "RPBE": 0.32}], "agreement": {"margin": 0.03, "all methods but RPBE": {"on_each_member's_sign": {"agree": 3, "disagree": 0}, "on_each_pair's_order": {"agree": 3, "disagree": 0}}, "all methods": {"on_each_member's_sign": {"agree": 0, "disagree": 3}, "on_each_pair's_order": {"agree": 1, "disagree": 0, "too_close_to_tell": 2}}, "HSE06-D3(BJ) against r²SCAN+rVV10": {"on_each_member's_sign": {"agree": 3, "disagree": 0}, "on_each_pair's_order": {"agree": 3, "disagree": 0}, "mean_difference": -0.123, "mean_absolute_difference_as_percent_of_the_mean_size": 10.3, "mean_absolute_difference_in_changes_between_members_as_percent_of_their_mean_size": 11.4}, "rev-vdW-DF2 against r²SCAN+rVV10": {"on_each_member's_sign": {"agree": 3, "disagree": 0}, "on_each_pair's_order": {"agree": 3, "disagree": 0}, "mean_difference": 0.3, "mean_absolute_difference_as_percent_of_the_mean_size": 25.1, "mean_absolute_difference_in_changes_between_members_as_percent_of_their_mean_size": 40.0}, "RPBE against r²SCAN+rVV10": {"on_each_member's_sign": {"agree": 0, "disagree": 3}, "on_each_pair's_order": {"agree": 1, "disagree": 0, "too_close_to_tell": 2}, "mean_difference": 1.49, "mean_absolute_difference_as_percent_of_the_mean_size": 125.1, "mean_absolute_difference_in_changes_between_members_as_percent_of_their_mean_size": 88.6}}}, {"quantity": "the reaction energy, in eV", "methods_and_checks": ["Plane-wave PAW DFT on slabs in VASP 6.6.1, with no zero-point terms. A learned potential proposed the structures, r²SCAN+rVV10 converged them, and any other method is a single point on those. This sort of step missed our check against measurements. Against 3 measured activation energies of hydrides' and HCl's sticking on Si(001) and Ge(001), with zero-point terms added and the lowest of our mechanisms for each, r²SCAN+rVV10 was off by 0.33 eV on average (98% of their mean size), and too low in each. On the same structures the error was 0.26 eV (77%) in HSE06-D3(BJ), 0.21 eV (62%) in rev-vdW-DF2, 0.19 eV (57%) in RPBE. An apparent activation energy of sticking is only a rough measure of the saddle's energy from the gas. These checks, and any counts of repeated searches, are from calculations in our DFT code, another code. On our DFT code's structures for 81 cases, VASP's barriers and energies differed from that code's by a mean 0.016 eV in r²SCAN+rVV10 (1.4% of their mean size), by 0.009 eV or less in HSE06-D3(BJ) and RPBE (under 1%), and by 0.031 eV in rev-vdW-DF2 (3%). In the 38 quickest of 64 cases that were repeated whole, r²SCAN+rVV10's values differed by a median 0.013 eV (1%). But three of those searches ended with another path or site, and had values up to fourfold, or 1.5 eV, apart. RPBE has no dispersion term, so can put a state that dispersion binds, as it does a large adsorbed molecule, far too high. The methods' agreement is therefore also counted without it."], "members": [{"member": "AlAs, at two bonded surface atoms (bare Al and bare As)", "note": "In RPBE another of its products lies lower. In its lowest product a fragment is also bonded to a further atom of the surface, and other members may have missed such a form.", "r²SCAN+rVV10": -1.98, "HSE06-D3(BJ)": -2.16, "rev-vdW-DF2": -1.59, "RPBE": -0.51}, {"member": "GaP, at two bonded surface atoms (bare Ga and bare P)", "r²SCAN+rVV10": -1.79, "HSE06-D3(BJ)": -1.97, "rev-vdW-DF2": -1.55, "RPBE": -0.52}, {"member": "InP, at two bonded surface atoms (bare In and bare P)", "note": "Its own record lists a doubt.", "r²SCAN+rVV10": -1.56, "HSE06-D3(BJ)": -1.72, "rev-vdW-DF2": -1.33, "RPBE": -0.36}], "agreement": {"margin": 0.03, "all methods but RPBE": {"on_each_member's_sign": {"agree": 3, "disagree": 0}, "on_each_pair's_order": {"agree": 3, "disagree": 0}}, "all methods": {"on_each_member's_sign": {"agree": 3, "disagree": 0}, "on_each_pair's_order": {"agree": 2, "disagree": 0, "too_close_to_tell": 1}}, "HSE06-D3(BJ) against r²SCAN+rVV10": {"on_each_member's_sign": {"agree": 3, "disagree": 0}, "on_each_pair's_order": {"agree": 3, "disagree": 0}, "mean_difference": -0.173, "mean_absolute_difference_as_percent_of_the_mean_size": 9.8, "mean_absolute_difference_in_changes_between_members_as_percent_of_their_mean_size": 4.8}, "rev-vdW-DF2 against r²SCAN+rVV10": {"on_each_member's_sign": {"agree": 3, "disagree": 0}, "on_each_pair's_order": {"agree": 3, "disagree": 0}, "mean_difference": 0.287, "mean_absolute_difference_as_percent_of_the_mean_size": 16.1, "mean_absolute_difference_in_changes_between_members_as_percent_of_their_mean_size": 38.1}, "RPBE against r²SCAN+rVV10": {"on_each_member's_sign": {"agree": 3, "disagree": 0}, "on_each_pair's_order": {"agree": 2, "disagree": 0, "too_close_to_tell": 1}, "mean_difference": 1.31, "mean_absolute_difference_as_percent_of_the_mean_size": 73.9, "mean_absolute_difference_in_changes_between_members_as_percent_of_their_mean_size": 64.3}}}]}